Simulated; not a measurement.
{"material": "amorphous Ga₄₀Sn₃₆Zn₂₄ oxide", "family": "amorphous oxide semiconductors", "design": {"base": "Ga", "second": "Zn", "second_percent": 24, "third": "Sn", "third_percent": 36, "fourth": null, "fourth_percent": 0}, "nominal_atomic_percent": {"Ga": 15.62, "O": 60.94, "Sn": 14.06, "Zn": 9.38}, "method": "The learned potential PET-MAD-S 1.6 cooled 6 melts of about 100 atoms (starting temperature 3300 to 3700 K) at 72 to 82 K/ps, with its pressure corrected to DFT's, to 45% of their starting temperature, and then to 300 K in a few ps. r²SCAN+rVV10 then relaxed each glass's atoms and volume at 0 K. Springs kept the hot anions from pairing. So fast a quench leaves more disorder than a real glass has, and the composition may really crystallise or unmix. VASP then calculated the cells in r²SCAN+rVV10 at one k-point, without spin. A cell counts as relaxed if no force is over 0.15 eV/Å. A learned potential proposes how the ions follow a strain or a field, and directions in which it slides are pinned. That can leave one cell's modulus a fifth too high. The moduli are Voigt's averages, an upper bound. Neighbours are counted within 1.32 times the cation's usual distance to its three nearest anions, and their means are over the cations. The mean bond length averages each kind of bond's median. The formation energy is from the elements' crystals and molecules, whose runs had their own cutoff and k-meshes, with no correction. The electrons' responses are plain r²SCAN's. ε∞ is from our DFT code, by perturbation theory on a 3×3×3 mesh, with the cells as VASP had relaxed them. The ions' part of κ is VASP's, with Born charges from a finite field at one k-point. The spectrum is VASP's, of independent electrons on a 3×3×3 mesh, with the empty bands raised by HSE06's shift. Tauc's line is fitted where α is 30,000 to 200,000 per cm, and no gap is given where it ends well below the cells' lowest transitions. The index is at 633 nm, from our DFT code's ε∞, with that spectrum's dispersion.", "check_against_measurements": {"summary": "Against measurements on dense films and bulk glasses of oxides and oxynitrides, this method's mean error, and its root-mean-square error in a change, were: density 1% low and 5% (45 cases); Young's modulus 18% low and 21% (29 cases); index 1% high and 3% (34 cases); dielectric constant κ 3% low and 37% (76 cases); Tauc gap 13% low and 23% (31 cases, and 1 with no value). Over amorphous materials of all sorts, they were 1% high and 2% for 50 bond lengths, and 1% high and 13% for 53 coordination numbers. No formation energy or thermal conductivity was compared. Those cases had ε∞ from VASP's finite field at one k-point, so the index and κ with our DFT code's ε∞ haven't been compared with measurements.", "properties": {"density": {"bar": "met", "least_change_taken_as_resolved": "12%"}, "Young's modulus": {"bar": "missed, with an error in a change of 21% (23% among films), against a bar of 11% and 64% for predicting no change", "least_change_taken_as_resolved": "26%"}, "refractive index": {"bar": "missed, with an error in a change of 4.1% among films, against a bar of 3.5% and 19% for predicting no change", "least_change_taken_as_resolved": "7%"}, "dielectric constant κ": {"bar": "missed, with an error in a change of 37% (45% among films), against a bar of 15% and 90% for predicting no change", "least_change_taken_as_resolved": "57%"}, "mean bond length": {"bar": "missed, with an error in a change of 2.7% among films, against a bar of 2% and 22% for predicting no change", "least_change_taken_as_resolved": "4%"}, "mean coordination number": {"bar": "missed, with an error in a change of 13% (15% among films), against a bar of 10% and 69% for predicting no change", "least_change_taken_as_resolved": "17%"}}}, "density_g_per_cm3": {"mean": 5.922, "standard_error": 0.045, "cells": 6}, "youngs_modulus_gpa": {"mean": 116.098, "standard_error": 4.807, "cells": 6}, "refractive_index": {"mean": 2.041, "standard_error": 0.014, "cells": 4}, "static_dielectric_constant": {"mean": 12.871, "standard_error": 0.385, "cells": 4}, "mean_coordination": {"mean": 4.979, "standard_error": 0.047, "cells": 6}, "mean_bond_length_angstrom": {"mean": 1.987, "standard_error": 0.005, "cells": 6}, "formation_energy_ev_per_atom": {"mean": -1.819, "standard_error": 0.005, "cells": 6}, "reuss_lower_bound_on_youngs_modulus_gpa": 98.199, "neighbours": {"Ga": {"O": {"number": 4.638, "median_distance_angstrom": 1.901}}, "O": {"Ga": {"number": 1.195, "median_distance_angstrom": 1.901}, "Sn": {"number": 1.323, "median_distance_angstrom": 2.059}, "Zn": {"number": 0.674, "median_distance_angstrom": 2.0}}, "Sn": {"O": {"number": 5.75, "median_distance_angstrom": 2.059}}, "Zn": {"O": {"number": 4.393, "median_distance_angstrom": 2.0}}}, "notes_on_the_results": {"remarks": ["HSE06's highest filled and lowest empty levels at Γ, which may be a defect's, lie 2.65, 3.00, 2.54, 2.80 eV apart in the cells. It puts the six levels on each side of the gap 1.20 eV further apart, on average, than r²SCAN does.", "No Tauc gap is given, since the fitted line ends below the cells' lowest transitions.", "The cells' own indices are 2.054, 2.003, 2.069, 2.035, and those cells' mean density is 5.886 g/cm³."]}, "run_times": ["r²SCAN response to a field in our DFT code, 4 runs (95 to 102 atoms): 28 to 33 s each on one H100."]}